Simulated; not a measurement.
{"formula": "YPdAl3", "space_group": "Pnma", "property": "orbital make-up of the electronic states", "method": {"name": "r²SCAN, with Löwdin's projections of the states", "program": "our DFT code", "known_error": "In our tests on 61 crystals, our DFT code and VASP agreed within 0.05 eV on a centre and 1 point on a share nine times in ten, but another choice of orbitals often changes a share by 10 to 60% of itself, and typically moves a centre by 0.1 eV, or by 0.3 for an early metal's d and 0.7 for a metal's p."}, "notes": ["Our DFT code projects the states on free atoms' orbitals, made orthogonal by Löwdin's method, and our own script averages over energy, so counts and shares are approximate.", "A shell's centre is the mean energy of the middle 80% of its filled states, over all its element's atoms, and its marks are the means around their 10% and 90% points. Its count includes its share of the bonds, so a formally empty shell has one too.", "Energies are from the Fermi level, and states are counted down to −12 eV, or −17 for Y 4d and Al 3p. A shell may have gaps between its marks, so its centre is a mean and needn't be a level. Weight in a distant band can pull a mark far out, and the centre too.", "Densities of states are of both spins, and are converged to about 5%, except beside narrow peaks and in dips. Those at the Fermi level are averaged over about 0.1 eV, so beside a steep edge they take in its tail.", "The rest of the states lies in shells that aren't named, such as most elements' outer s, or in no orbital, as between the atoms. Most metals' empty p shells aren't projected on, so their neighbours' counts and shares take in part of that weight.", "The d shell of Y is wide enough to take in part of the neighbours' states, so its weight in the filled states and at the Fermi level can be too high."], "values": {"filled_shells": {"Y 4d": {"electrons_per_atom": 2.2, "centre_eV": -1.92, "lower_mark_eV": -5.7, "upper_mark_eV": -0.2}, "Pd 4d": {"electrons_per_atom": 9.3, "centre_eV": -4.44, "lower_mark_eV": -5.7, "upper_mark_eV": -2.7}, "Al 3p": {"electrons_per_atom": 2.2, "centre_eV": -3.16, "lower_mark_eV": -7.0, "upper_mark_eV": -0.6}}, "states_at_the_fermi_level_per_eV_per_atom": 0.36, "mean_states_per_eV_per_atom_in_ranges_from_the_fermi_level": {"−1.5 to 0 eV": 0.49, "−0.3 to 0 eV": 0.48, "0 to 0.3 eV": 0.33, "0 to 1.5 eV": 0.3}, "shares_at_the_fermi_level_percent": {"Al 3p": 41, "Y 4d": 40, "Pd 4d": 8, "the rest": 11}, "states_at_the_fermi_level_per_eV_per_atom_of_its_element": {"Y 4d": 0.71, "Pd 4d": 0.14, "Al 3p": 0.25}}, "structure": {"cell": {"a": 8.307, "b": 4.167, "c": 10.842}, "sites": [["Y", "4c", 0.1851, 0.25, 0.0112], ["Pd", "4c", 0.1043, 0.25, 0.3581], ["Al", "4c", 0.0626, 0.25, 0.5892], ["Al", "4c", 0.3576, 0.25, 0.7175], ["Al", "4c", 0.3874, 0.25, 0.2921]], "relaxed_in": "r²SCAN", "starting_structure": "a calculated one from the Alexandria database"}, "ground_state": {"method": "r²SCAN", "program": "our DFT code", "energy_above_hull_meV_per_atom": 43, "magnetic_order": "none"}, "notes_on_the_results": {"notes": ["Within 1.5 eV of the Fermi level the density of states, per eV and atom and averaged over about 0.1 eV, is highest (0.63) at −1.25 eV. It stays above half of that from −2.73 to +0.72 eV, which reaches beyond those 1.5 eV. Within 1.5 eV of the Fermi level it is lowest (0.22) at +1.30 eV."]}, "run_times": {"this_property": ["Our DFT code, r²SCAN single point with density of states (20 atoms, 180 k-points, 768-point k-mesh for the density of states): 46 s on 16 vCPUs (AMD EPYC)."]}}